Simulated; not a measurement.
{"material": "amorphous Ta₀.₆Hf₀.₄O₂.₃ on GaAs", "family": "amorphous insulators on silicon, germanium and other cubic channels", "design": {"channel": "GaAs", "host": "Ta", "guest": "Hf", "share": 0.4, "nitrogen": 0}, "what": "one cell of amorphous Ta₀.₆Hf₀.₄O₂.₃", "formula": "Hf12Ta18O69", "method": "Quenched from the melt with the learned potential PET-MAD, which also gave the vibrations, and relaxed with its cell in r²SCAN (our DFT code). The gap with vibrations is from one snapshot, so its difference from the gap at rest is noisy. A gap is at Γ. It passes over one filled level for every 20 anions, and up to as many empty ones that are spread over fewer than ten atoms. The optical permittivity is from r²SCAN in VASP.", "check_against_measurements": {"summary": "This method failed its check, against internal photoemission from one group on 12 channels and photoemission from seven groups on silicon. Between channels, a change in the insulator's conduction edge over the channel's valence edge was 0.68 eV off (root mean square), where 0.5 was allowed and predicting no change gives 0.70. A change of insulator was 0.69 eV off for electrons, against 0.64, and 0.87 for holes, against 0.92. Without silica, both were about twice as far off as predicting no change. Against internal photoemission, the conduction edges of insulators other than silica lay 0.5 eV too low on silicon, on average, and 0.5 eV too high on germanium. Barriers for holes were 0.7 eV too high on average, and Al₂O₃'s and HfO₂'s on silicon 0.9 to 2.3 eV too high. Nine of the alloy channels weren't compared, SiGe among them. The channel's gap, which the barrier for electrons subtracts, is unchecked, as are the density, the permittivity and the bonds.", "properties": {}}, "caveats": ["By our own rule, a cell is partly crystallised if its cations' strongest Bragg peak is over half a perfect crystal's. Glassy ones have 0.15 to 0.4 of it, and some lie between.", "The hybrid's gaps of these glasses can miss those of real films by about 2 eV either way. Silica's is 9.9 eV against a measured 8.9 (Afanas'ev and Stesmans, 2000)."], "quench_ps": 13.8, "partly_crystallised": false, "density_g_cm3": 7.784, "optical_permittivity_zz": 4.026, "gap_ev": {"r2scan": 4.01, "hse06": 5.073, "dielectric_dependent_pbe0": 5.827, "dielectric_dependent_pbe0_with_vibrations": 5.684}, "cations": {"Hf": {"anions_around": 6.417, "median_bond_angstrom": 2.116}, "Ta": {"anions_around": 5.667, "median_bond_angstrom": 1.953}}, "largest_force_left_ev_angstrom": 0.05, "structure_from_learned_potential": {"lattice_angstrom": [[11.145, 0.0, 0.0], [0.0, 11.145, 0.0], [0.0, 0.0, 11.145]], "sites_fractional": [["O", 0.6373, 0.4577, 0.9626], ["Ta", 0.8844, 0.4727, 0.105], ["O", 0.8721, 0.1864, 0.3963], ["O", 0.1319, 0.6095, 0.488], ["Ta", 0.112, 0.0228, 0.2294], ["O", 0.7739, 0.3179, 0.6842], ["O", 0.0642, 0.1361, 0.1198], ["Ta", 0.8701, 0.3768, 0.5291], ["O", 0.5073, 0.9356, 0.4206], ["O", 0.9848, 0.1821, 0.8656], ["Hf", 0.9074, 0.8821, 0.8845], ["O", 0.0604, 0.8124, 0.9346], ["O", 0.8532, 0.722, 0.7969], ["O", 0.0584, 0.708, 0.6906], ["O", 0.5071, 0.5417, 0.182], ["Hf", 0.7191, 0.635, 0.6658], ["Hf", 0.7244, 0.9534, 0.1055], ["Ta", 0.727, 0.362, 0.8573], ["O", 0.1102, 0.0971, 0.3843], ["Ta", 0.3133, 0.154, 0.5795], ["O", 0.6758, 0.6532, 0.3703], ["O", 0.3086, 0.9896, 0.5656], ["O", 0.368, 0.1752, 0.4048], ["Hf", 0.546, 0.136, 0.9033], ["O", 0.0588, 0.4183, 0.7694], ["O", 0.7612, 0.7841, 0.5703], ["O", 0.7321, 0.2094, 0.9405], ["O", 0.3598, 0.5306, 0.7371], ["O", 0.8671, 0.5306, 0.5984], ["O", 0.4008, 0.3365, 0.2371], ["O", 0.2056, 0.1744, 0.7189], ["O", 0.7159, 0.3399, 0.4608], ["Hf", 0.9005, 0.1885, 0.0369], ["O", 0.5523, 0.0077, 0.1763], ["O", 0.5652, 0.9041, 0.6722], ["O", 0.3583, 0.5261, 0.4524], ["O", 0.0324, 0.5292, 0.1609], ["O", 0.5808, 0.283, 0.7877], ["O", 0.7953, 0.9536, 0.4357], ["O", 0.2908, 0.7695, 0.6461], ["Ta", 0.147, 0.7626, 0.5604], ["Hf", 0.6015, 0.6856, 0.207], ["Hf", 0.9881, 0.5867, 0.8003], ["O", 0.4826, 0.3639, 0.5184], ["O", 0.4367, 0.0081, 0.8541], ["O", 0.0497, 0.8859, 0.4987], ["Ta", 0.3242, 0.6003, 0.9067], ["O", 0.7801, 0.949, 0.7697], ["Ta", 0.3263, 0.365, 0.3931], ["Ta", 0.0612, 0.2563, 0.7401], ["O", 0.758, 0.5799, 0.1303], ["O", 0.9027, 0.0389, 0.6088], ["O", 0.6682, 0.1212, 0.5872], ["O", 0.6497, 0.3459, 0.1909], ["O", 0.2844, 0.7971, 0.4199], ["O", 0.1437, 0.8618, 0.158], ["O", 0.6111, 0.4796, 0.6519], ["Ta", 0.4509, 0.5297, 0.597], ["Hf", 0.1037, 0.6937, 0.0593], ["O", 0.8813, 0.3203, 0.1833], ["O", 0.2404, 0.3068, 0.5299], ["O", 0.5212, 0.6813, 0.5777], ["Hf", 0.4283, 0.8498, 0.5626], ["O", 0.6341, 0.9828, 0.9542], ["O", 0.1518, 0.5903, 0.9015], ["O", 0.282, 0.6887, 0.0565], ["O", 0.951, 0.4332, 0.3936], ["Hf", 0.5338, 0.8558, 0.8614], ["O", 0.8133, 0.8064, 0.0114], ["O", 0.7983, 0.5189, 0.8107], ["O", 0.878, 0.0135, 0.0069], ["O", 0.3935, 0.4705, 0.9856], ["O", 0.727, 0.8294, 0.2336], ["O", 0.7743, 0.1188, 0.1751], ["Ta", 0.4653, 0.0482, 0.3095], ["O", 0.1805, 0.6609, 0.2541], ["Ta", 0.7343, 0.2389, 0.2923], ["O", 0.9633, 0.9621, 0.28], ["Ta", 0.0697, 0.5527, 0.3425], ["O", 0.8825, 0.3711, 0.9644], ["O", 0.9344, 0.6, 0.9795], ["O", 0.4489, 0.7766, 0.2349], ["O", 0.1842, 0.4179, 0.3238], ["O", 0.3983, 0.7422, 0.8629], ["Ta", 0.7377, 0.9644, 0.6114], ["Ta", 0.4983, 0.3904, 0.1097], ["Ta", 0.2878, 0.7956, 0.2527], ["Hf", 0.804, 0.7698, 0.385], ["O", 0.6284, 0.6985, 0.8047], ["Hf", 0.7373, 0.653, 0.9467], ["O", 0.4592, 0.1792, 0.6465], ["O", 0.5977, 0.7483, 0.0272], ["O", 0.9459, 0.6741, 0.3403], ["O", 0.4806, 0.2352, 0.0268], ["O", 0.9875, 0.2656, 0.5897], ["Ta", 0.6075, 0.279, 0.6102], ["O", 0.5987, 0.1608, 0.3461], ["Ta", 0.9529, 0.0399, 0.4466], ["O", 0.3002, 0.9848, 0.2556]]}, "structure_after_r2scan": {"lattice_angstrom": [[11.311, 0.2, 0.045], [0.2, 11.065, 0.041], [0.045, 0.041, 11.089]], "sites_fractional": [["O", 0.6397, 0.4578, 0.9634], ["Ta", 0.8881, 0.4719, 0.1102], ["O", 0.8688, 0.1911, 0.4033], ["O", 0.1351, 0.608, 0.4888], ["Ta", 0.1136, 0.027, 0.2305], ["O", 0.7767, 0.3149, 0.6808], ["O", 0.0626, 0.1389, 0.1185], ["Ta", 0.8681, 0.3653, 0.5205], ["O", 0.507, 0.9299, 0.4186], ["O", 0.9866, 0.1811, 0.8645], ["Hf", 0.9072, 0.8828, 0.879], ["O", 0.0549, 0.8054, 0.9364], ["O", 0.857, 0.7204, 0.7931], ["O", 0.0643, 0.7053, 0.6936], ["O", 0.5122, 0.5421, 0.1739], ["Hf", 0.721, 0.6296, 0.6619], ["Hf", 0.7178, 0.9563, 0.0953], ["Ta", 0.7328, 0.3622, 0.8597], ["O", 0.1055, 0.1012, 0.3851], ["Ta", 0.3271, 0.1656, 0.5933], ["O", 0.6742, 0.6549, 0.368], ["O", 0.3153, 0.0032, 0.5694], ["O", 0.3739, 0.1776, 0.4111], ["Hf", 0.5278, 0.1358, 0.8815], ["O", 0.0562, 0.4182, 0.7664], ["O", 0.7538, 0.7826, 0.5668], ["O", 0.7403, 0.2123, 0.9424], ["O", 0.3561, 0.5328, 0.7324], ["O", 0.8555, 0.5229, 0.5842], ["O", 0.4041, 0.3357, 0.2346], ["O", 0.213, 0.1781, 0.7261], ["O", 0.7106, 0.3405, 0.4586], ["Hf", 0.8992, 0.1869, 0.0377], ["O", 0.5485, 0.0076, 0.1739], ["O", 0.56, 0.9071, 0.675], ["O", 0.3677, 0.5257, 0.4439], ["O", 0.0345, 0.5272, 0.1646], ["O", 0.5883, 0.2966, 0.7897], ["O", 0.7993, 0.9538, 0.4344], ["O", 0.2887, 0.7795, 0.6497], ["Ta", 0.1508, 0.762, 0.5631], ["Hf", 0.6004, 0.6861, 0.2054], ["Hf", 0.9933, 0.5879, 0.808], ["O", 0.4776, 0.3548, 0.5315], ["O", 0.422, 0.0022, 0.8631], ["O", 0.055, 0.8911, 0.5068], ["Ta", 0.3224, 0.6007, 0.9046], ["O", 0.7737, 0.9459, 0.7686], ["Ta", 0.3292, 0.3657, 0.3922], ["Ta", 0.0635, 0.2552, 0.7402], ["O", 0.7576, 0.5791, 0.1298], ["O", 0.8958, 0.0338, 0.61], ["O", 0.6637, 0.1203, 0.5855], ["O", 0.6451, 0.3372, 0.1893], ["O", 0.2813, 0.7974, 0.4207], ["O", 0.1457, 0.8643, 0.1581], ["O", 0.6103, 0.483, 0.6449], ["Ta", 0.4504, 0.5318, 0.5946], ["Hf", 0.1048, 0.6903, 0.0645], ["O", 0.8735, 0.3185, 0.1875], ["O", 0.246, 0.3134, 0.5355], ["O", 0.5139, 0.6846, 0.5753], ["Hf", 0.4278, 0.855, 0.5668], ["O", 0.6278, 0.9935, 0.9431], ["O", 0.1521, 0.5837, 0.9078], ["O", 0.2798, 0.6893, 0.055], ["O", 0.9573, 0.4299, 0.3923], ["Hf", 0.5306, 0.8539, 0.8657], ["O", 0.8082, 0.8101, 0.0026], ["O", 0.8031, 0.5178, 0.8089], ["O", 0.8758, 0.0125, 0.0032], ["O", 0.3955, 0.4713, 0.9816], ["O", 0.7258, 0.8309, 0.2271], ["O", 0.7745, 0.1124, 0.1773], ["Ta", 0.4631, 0.0471, 0.3094], ["O", 0.1787, 0.661, 0.2553], ["Ta", 0.7293, 0.2323, 0.2938], ["O", 0.9688, 0.9642, 0.283], ["Ta", 0.0703, 0.5519, 0.3457], ["O", 0.889, 0.3728, 0.9687], ["O", 0.9332, 0.6005, 0.9836], ["O", 0.4452, 0.775, 0.2326], ["O", 0.1882, 0.4165, 0.324], ["O", 0.4027, 0.737, 0.8617], ["Ta", 0.736, 0.9608, 0.6099], ["Ta", 0.5009, 0.3887, 0.1052], ["Ta", 0.2854, 0.7946, 0.2527], ["Hf", 0.7986, 0.771, 0.3799], ["O", 0.6336, 0.6997, 0.8035], ["Hf", 0.7414, 0.6545, 0.9441], ["O", 0.4662, 0.1752, 0.6807], ["O", 0.5994, 0.7571, 0.0263], ["O", 0.9442, 0.6752, 0.3426], ["O", 0.4812, 0.2382, 0.0139], ["O", 0.9903, 0.2571, 0.5897], ["Ta", 0.6123, 0.281, 0.6154], ["O", 0.5974, 0.1532, 0.346], ["Ta", 0.9547, 0.0387, 0.4484], ["O", 0.2992, 0.9867, 0.257]]}, "run_times": ["r²SCAN and HSE06 on the channel's crystal in our DFT code (8 atoms): 46 s on 16 vCPUs (Intel Xeon).", "melt, quench and vibrations of the glass with PET-MAD, 6 runs (99 atoms): 2,014 to 2,420 s each on 4 vCPUs (AMD EPYC).", "r²SCAN relaxation of the glass in our DFT code, 6 runs (99 atoms): 110 to 450 s each on 16 vCPUs (AMD EPYC, Intel Xeon).", "levels of the glass in our DFT code, once with HSE06 and twice with dielectric-dependent PBE0, 6 runs (99 atoms): 310 to 580 s each on 16 vCPUs (AMD EPYC, Intel Xeon).", "melt and quench of the insulator on the channel with PET-MAD, 10 runs (222 atoms): 1,087 to 1,449 s each on 16 vCPUs (AMD EPYC).", "r²SCAN relaxation of the stack in our DFT code, 10 runs (222 atoms): 251 to 593 s each on 16 vCPUs (AMD EPYC, Intel Xeon)."]}